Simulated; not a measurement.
{"formula": "Cs2BaOs3O12", "space_group": "R-3m", "property": "orbital make-up of the electronic states", "method": {"name": "r²SCAN, with Löwdin's projections of the states", "program": "our DFT code", "known_error": "In our tests on 61 crystals, our DFT code and VASP agreed within 0.05 eV on a centre and 1 point on a share nine times in ten, but another choice of orbitals often changes a share by 10 to 60% of itself, and typically moves a centre by 0.1 eV, or by 0.3 for an early metal's d and 0.7 for a metal's p."}, "notes": ["Our DFT code projects the states on free atoms' orbitals, made orthogonal by Löwdin's method, and our own script averages over energy, so counts and shares are approximate.", "A shell's centre is the mean energy of the middle 80% of its filled states, over all its element's atoms, and its marks are the means around their 10% and 90% points. Its count includes its share of the bonds, so a formally empty shell has one too.", "What a shell has below the lowest energy that is counted, as in the 2s bands of N, O and F, is left out, so its count can be short.", "Energies are from the Fermi level, and states are counted down to −12 eV, or −17 for Cs 5p and Ba 5p. A shell may have gaps between its marks, so its centre is a mean and needn't be a level. Weight in a distant band can pull a mark far out, and the centre too.", "Densities of states are of both spins, and are converged to about 5%, except beside narrow peaks and in dips. Those at the Fermi level are averaged over about 0.1 eV, so beside a steep edge they take in its tail.", "The empty d shell of Cs isn't projected on, though those of Ca, Sr and Ba are. So the other atoms' figures take in part of that weight, and can read up to about a fifth higher than they would beside one of those three.", "The rest of the states lies in shells that aren't named, such as most elements' outer s, or in no orbital, as between the atoms. Most metals' empty p shells aren't projected on, so their neighbours' counts and shares take in part of that weight.", "The empty d shell of Ba is projected on for the shares, and not for the counts.", "The d shell of Ba is wide enough to take in part of the neighbours' states, so its weight at the Fermi level can be too high.", "These states are calculated without spin–orbit coupling, which would split Ba 5p, Cs 5p and Os 5d."], "caution": "The crystal's structure or ground state is in some doubt; see the notes after the results.", "structure": {"cell": {"a": 7.373, "c": 18.009}, "sites": [["Cs", "6c", 0, 0, 0.3973], ["Ba", "3a", 0, 0, 0], ["Os", "9d", 0.5, 0, 0.5], ["O", "18h", 0.1259, 0.8741, 0.1496], ["O", "18h", 0.1396, 0.8604, 0.7368]], "relaxed_in": "r²SCAN", "starting_structure": "a calculated one from the Alexandria database"}, "values": {"filled_shells": {"Cs 5p": {"electrons_per_atom": 5.9, "centre_eV": -7.64, "lower_mark_eV": -8.4, "upper_mark_eV": -6.2}, "Ba 5p": {"electrons_per_atom": 5.9, "centre_eV": -12.68, "lower_mark_eV": -12.8, "upper_mark_eV": -11.9}, "Os 5d": {"electrons_per_atom": 4.9, "centre_eV": -6.26, "lower_mark_eV": -8.4, "upper_mark_eV": -1.5}, "O 2p": {"electrons_per_atom": 4.8, "centre_eV": -4.23, "lower_mark_eV": -7.6, "upper_mark_eV": -2.2}}, "states_at_the_fermi_level_per_eV_per_atom": 0.13, "mean_states_per_eV_per_atom_in_ranges_from_the_fermi_level": {"−1.5 to 0 eV": 0.15, "−0.3 to 0 eV": 0.13, "0 to 0.3 eV": 0.28, "0 to 1.5 eV": 0.52}, "shares_at_the_fermi_level_percent": {"Os 5d": 51, "O 2p": 43, "Ba 5d": 1, "the rest": 5}, "states_at_the_fermi_level_per_eV_per_atom_of_its_element": {"Ba 5d": 0.022, "Os 5d": 0.39, "O 2p": 0.083}}, "ground_state": {"method": "r²SCAN", "program": "our DFT code", "energy_above_hull_meV_per_atom": 21, "magnetic_order": "none"}, "notes_on_the_results": {"notes": ["Within 1.5 eV of the Fermi level the density of states, per eV and atom and averaged over about 0.1 eV, is highest (1.16) at +0.40 eV. It stays above half of that from +0.28 to +0.93 eV. Unaveraged, it is under 0.002, as in a gap or a very light band, from about −2.03 to −1.08 eV.", "The remaining notes are on the crystal's structure and ground state.", "The ground state's bands, in r²SCAN, touch or overlap only slightly, and that functional can close a real gap."]}, "run_times": {"this_property": ["Our DFT code, r²SCAN single point with density of states, 2 runs (18 atoms, 6×6×6 k-mesh, 11×11×11 k-mesh for the density of states): 38 to 43 s each on 16 vCPUs (Intel Xeon).", "Of these, the runs added for the analysis of the shells (methods run: r²SCAN) used 10 vCPU-minutes.", "Of these, the runs added for the analysis of the Fermi level (methods run: r²SCAN) used 11 vCPU-minutes.", "A calculation may also rest on runs that weren't added for it."]}}